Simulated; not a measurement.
{"formula": "GdYF6", "space_group": "P-6", "property": "band gap", "method": {"name": "HSE06, without phonons or spin–orbit coupling", "program": "dft", "known_error": "In our tests on 19 halides to which it gave over 6 eV, HSE06 was 2 eV narrower than the measured gap on average."}, "notes": ["The least direct gap is taken within one spin.", "HSE06 with spin–orbit coupling isn't set up here for magnets.", "The remaining notes are on the crystal's structure and ground state.", "r²SCAN can choose the wrong magnetic order, or give one to a crystal that really has none."], "caution": "The crystal's structure or ground state is in some doubt; see the notes after the results.", "structure": {"cell": {"a": 5.922, "c": 3.618}, "sites": [["Gd", "1a", 0, 0, 0], ["Y", "1d", "1/3", "2/3", 0.5], ["F", "3j", 0.0738, 0.4232, 0], ["F", "3k", 0.2621, 0.2523, 0.5]], "relaxed_in": "r²SCAN", "starting_structure": "a calculated one from the Open Quantum Materials Database"}, "values": {"band_gap_eV": 9.93, "gap_type": "between opposite spins", "valence_top_at": "M", "conduction_bottom_at": "A", "least_direct_gap_eV": 10.01, "least_direct_gap_at": "M", "band_gap_with_spin_orbit_eV": null}, "ground_state": {"method": "r²SCAN", "program": "dft", "energy_above_hull_meV_per_atom": 21, "band_gap_eV": 6.42, "magnetic_order": "ferromagnetic", "kind_of_order_is_decided_in_this_method": false}, "notes_on_the_results": {"notes": ["The valence top is in the majority spin, and the conduction bottom in the other.", "The remaining notes are on the crystal's structure and ground state.", "The magnetic order is undecided, since the lowest states are too close to rank with confidence.", "The gap depends on the order: in r²SCAN and on the same k-points, another state, with opposed spins and no net moment, has a gap that is 0.18 eV wider."]}, "run_times": {"this_property": ["HSE06 single point with band energies (8 atoms, 80 k-points, bands at 6 k-points, spin-polarised): 42 s on 16 vCPUs (Intel Xeon)."]}}